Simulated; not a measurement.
{"formula": "RbTlAu2Se2", "space_group": "Amm2", "property": "effective masses", "method": {"name": "r²SCAN+rVV10 without spin–orbit coupling or phonons, as the bare bands' conductivity masses, averaged over each edge's carriers at 300 K", "program": "The DFT code and BoltzTraP2 26.3.1", "known_error": "Without spin–orbit coupling, masses in compounds of Tl, Pb, Bi, Po or At can be far off, and in our tests on two lead chalcogenides were about four times the measured ones or more."}, "notes": ["A carrier's mass is the harmonic mean over directions.", "The distance to the next band is the least at one k-point, among the states within 0.1 eV of the edge.", "Spin–orbit coupling on its heavy atoms can change the masses markedly.", "Coordinates of k are in the reciprocal axes of the conventional cell.", "The remaining notes are on the crystal's structure and ground state.", "The gap in r²SCAN+rVV10 is typically 20 to 30% too narrow, by our tests.", "With spin–orbit coupling a gap in r²SCAN+rVV10 is usually too narrow, so it needn't be nearer the real one than the gap without."], "values": {"electron_mass_mₑ": 0.55, "electron_masses_by_direction_mₑ": {"along c": 0.24, "along b": 1.5, "along a": 1.5}, "electron_density_of_states_mass_mₑ": 1.4, "effective_density_of_conduction_states_at_300_K_per_cm3": 4e+19, "conduction_bottom_at": "zone-boundary point k = (0, 0.5, 0.5)", "distance_to_the_next_conduction_band_eV": 1.3, "hole_mass_mₑ": 0.96, "hole_masses_by_direction_mₑ": {"along b": 0.41, "along a": 1.8, "along c": 6.4}, "hole_density_of_states_mass_mₑ": 2.2, "effective_density_of_valence_states_at_300_K_per_cm3": 8.2e+19, "valence_top_at": "zone-boundary point k = (0, 0.5, 0.5)", "distance_to_the_next_valence_band_eV": 1.06}, "structure": {"cell": {"a": 6.565, "b": 6.586, "c": 8.248}, "sites": [["Rb", "2a", 0, 0, 0], ["Tl", "2b", 0.5, 0, 0.293], ["Au", "4c", 0.2552, 0, 0.6193], ["Se", "2a", 0, 0, 0.4049], ["Se", "2b", 0.5, 0, 0.8423]], "relaxed_in": "r²SCAN+rVV10", "starting_structure": "a calculated one from the Open Quantum Materials Database"}, "ground_state": {"method": "r²SCAN+rVV10", "program": "dft", "energy_above_hull_meV_per_atom": 22, "magnetic_order": "none"}, "run_times": {"this_property": ["r²SCAN+rVV10 single point with band energies (6 atoms, 60 k-points, bands at 60 k-points): 20 s on 4 vCPUs (Intel Xeon).", "r²SCAN+rVV10 single point with band energies, 5 runs (6 atoms, 60 k-points): from 7 s (bands at 265 k-points) to 29 s (bands at 320 k-points) on 16 vCPUs, summing to 89 s.", "BoltzTraP2, band interpolation and Boltzmann transport (6 atoms, 2 bands, 817 irreducible k-points): 33 s on 4 vCPUs (AMD EPYC).", "Together these used 27 vCPU-minutes."]}}